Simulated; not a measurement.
{"formula": "La2Zn2Sn", "space_group": "Cmmm", "property": "Bader charges", "method": {"name": "r²SCAN, with Bader's analysis of the density", "program": "our DFT code", "known_error": "In our tests on over 100 crystals, our DFT code's and VASP's mean charges of an element differed by 0.01 e in the median, and by about 0.3 e at most, in perchlorates, where our DFT code's match a calculation with all the electrons."}, "notes": ["A Bader charge is not an oxidation state: in a salt it's usually smaller, and in an alloy it also counts how the atoms share the space.", "Our own script averages the atoms' charges, and gives any maximum of the density on a bond between two like atoms of a non-metal or metalloid to those atoms.", "Electrons between the atoms, as in an electride, count as an atom's unless the density has a maximum there.", "The values leave out spin–orbit coupling."], "values": {"mean_charges_e": {"La": 1.26, "Zn": -0.63, "Sn": -1.24}, "mean_basin_volumes_Å3": {"La": 24.8, "Zn": 22.0, "Sn": 34.9}}, "structure": {"cell": {"a": 4.433, "b": 13.51, "c": 4.286}, "sites": [["La", "4i", 0, 0.1168, 0], ["Zn", "4j", 0, 0.2944, 0.5], ["Sn", "2c", 0.5, 0, 0.5]], "relaxed_in": "r²SCAN", "starting_structure": "a calculated one from the Alexandria database"}, "ground_state": {"method": "r²SCAN", "program": "our DFT code", "energy_above_hull_meV_per_atom": 46, "magnetic_order": "none"}, "run_times": {"this_property": ["Our DFT code, r²SCAN single point with Bader charges (5 atoms, 672 k-points): 24 s on 4 vCPUs (AMD EPYC)."]}}